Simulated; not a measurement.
{"what": "The passage of one Sc atom through monolayer 1T-ZrS₂ with one S vacancy in the upper face.", "series": ["Metals through monolayer 1T-ZrS₂ with one S vacancy in the upper face (the metal changes)", "Sc through openings in monolayer 1T-ZrS₂ (the opening changes)", "Sc through sheets with one chalcogen vacancy in the upper face (the sheet changes)"], "method": "Plane-wave PAW DFT in our DFT code, with a smooth cutoff about 330 eV, Gaussian smearing of 0.01 eV, a dipole correction and a search for lower electronic states at each minimum and top. Structures, and every value that names no other method, are from r²SCAN+rVV10 on Γ alone, at its own lattice constant. The values of HSE06+rVV10, rev-vdW-DF2, RPBE are single points at those structures, and not their own minima or saddles. HSE06's rVV10 has our DFT code's own fitted damping. RPBE has no dispersion. Each value under energies includes the change that r²SCAN+rVV10 gave on a Γ-centred 3×3 k-mesh. The periodic cell is neutral, with one guest, and the sheet free-standing, with no substrate, metal film or field. Energies are static, with no zero-point or thermal terms, and with collinear spin and no spin–orbit coupling.", "search": "The learned potential PET-MAD-S 1.6 proposed the structures: it dropped the atom on up to ten spots of each face (or of one, where they're alike) and put it at 16 random places in the sheet, all within 2.7 Å of the defect's middle, and relaxed 15 ways through, of which 2 had their minima relaxed in DFT. The minima and tops given here were then relaxed in r²SCAN+rVV10, with every atom free and the cell fixed, the tops by a climbing elastic band. The atom was also dropped into the widest channel in r²SCAN+rVV10 itself. The path is the lowest over all those hops, which may be joined through copies by symmetry. Hops that looked far lower than the highest weren't climbed. No path was tried on which the atom stays behind in place of one of the sheet's, so a lower route may exist.", "lab_check": "The barriers are unchecked, as we found no measured one for a metal's passage through a known opening. Against related measurements, mostly on supported sheets or bulk crystals, r²SCAN+rVV10 missed two of our marks. Taking a top under the free atom's energy plus 0.3 eV as passable, it gave 4 of 5 reported outcomes (3 of them inferred with DFT's help), but not the only one that was blocked, Au at bilayer silica. For K on graphene it gave a binding 46% (0.46 eV) stronger, and a height just over 7% lower, than those on graphite, against marks of 25% and 7%. It met our marks on 6 bond lengths in graphene's holes (1.2% off on average; 4 are EXAFS fits of N-doped carbon powders) and on adatoms' sites and magnetism (5 of 6 right, but not Co's site).", "known_errors": "The search can miss a lower path or minimum. A second one, with other random starts and twice the effort, moved 5 of 58 random cases' barriers by over 0.1 eV: one down by 0.4 eV (53%), and four up by 8 to 14%. Another learned potential led DFT to a barrier over 0.1 eV lower in 2 of 27 (by 4 to 5%), and to such a deeper minimum in 1 of 28 (by 7% of its binding). Cells about twice as large moved 10 barriers by 0.05 eV on average (1.5% of their mean, but 45% of the smallest), and their binding energies by up to 7%, though the cases that depend most on the k-mesh weren't among them. In 4 cases VASP, on the same structures, differed by up to 0.02 eV in the barrier (at most 8%) and up to 0.13 eV in the binding energy (29% of that one).", "definitions": "A minimum counts if the guest has pulled none of the sheet's atoms from its place and lies within 3.5 Å of the defect's axis, or else only where no other was found. A landing is the lowest such one that an atom dropped from that side relaxed into, which can lie within the sheet, or at which the proposed paths stopped at over 1.9 Å from the middle on that side, if the way from there has the same top. A barrier is the path's top over that landing, so it leaves out the energy to get away again afterwards. The binding energy is the free atom's and the empty sheet's, less that of the deepest minimum that counts, which needn't lie on the path. A height is over the sheet's middle plane, as that lies about the atom. The solid metal is hcp Sc.", "doubts": ["Some of these results are doubtful; see the notes after them."], "empty_sheet": {"cell": "Zr16S31", "unstrained_lattice_constant_A": 3.678, "faces_are_alike": false, "widest_straight_channel_radius_to_the_nuclei_A": 2.06, "cell_moment_muB": {"r²SCAN+rVV10": 0.0, "HSE06+rVV10": 0.0, "rev-vdW-DF2": 0.0, "RPBE": 0.0}, "highest_filled_and_lowest_empty_level_from_the_upper_vacuum_eV": {"r²SCAN+rVV10": [-5.3, -5.15], "HSE06+rVV10": [-5.33, -5.0]}, "about": "This is the lowest form that was found from starts near the plain cut. One whose atoms have hopped to other sites could be lower.", "largest_move_as_the_opening_relaxed_A": 0.44}, "free_atom_moment_muB": {"r²SCAN+rVV10": 1.0, "HSE06+rVV10": 1.0, "rev-vdW-DF2": 1.0, "RPBE": 1.0}, "outcome": "A trap lies on the path, out of which the atom has to climb about 2.0 eV in r²SCAN+rVV10, more than the barrier from above.", "energies": {"barrier_from_above_eV": {"r²SCAN+rVV10": 1.51, "HSE06+rVV10": 1.34, "rev-vdW-DF2": 1.17, "RPBE": 1.2}, "barrier_from_below_eV": {"r²SCAN+rVV10": 1.61, "HSE06+rVV10": 1.29, "rev-vdW-DF2": 1.44, "RPBE": 1.48}, "binding_energy_eV": {"r²SCAN+rVV10": 4.94, "HSE06+rVV10": 4.65, "rev-vdW-DF2": 4.98, "RPBE": 4.45}, "top_over_the_free_atom_eV": {"r²SCAN+rVV10": -2.78, "HSE06+rVV10": -2.65, "rev-vdW-DF2": -3.05, "RPBE": -2.48}, "top_over_the_deepest_minimum_eV": {"r²SCAN+rVV10": 2.16, "HSE06+rVV10": 2.0, "rev-vdW-DF2": 1.92, "RPBE": 1.96}, "deepest_minimum_over_the_solid_metal_eV": {"r²SCAN+rVV10": -0.75}, "top_over_the_solid_metal_eV": {"r²SCAN+rVV10": 1.41}, "deepest_minimum_over_an_adatom_on_the_perfect_sheet_eV": {"r²SCAN+rVV10": -0.12, "HSE06+rVV10": -0.3, "rev-vdW-DF2": -0.05, "RPBE": -0.04}, "top_over_an_adatom_on_the_perfect_sheet_eV": {"r²SCAN+rVV10": 2.05, "HSE06+rVV10": 1.7, "rev-vdW-DF2": 1.87, "RPBE": 1.92}}, "agreement": {"barrier_from_above": "The 4 functionals span 0.34 eV (23% of r²SCAN+rVV10's value), and agree on the sign.", "binding_energy": "The 4 functionals span 0.53 eV (11% of r²SCAN+rVV10's value), and agree on the sign.", "top_over_the_free_atom": "The 4 functionals span 0.57 eV (21% of r²SCAN+rVV10's value), and agree on the sign."}, "landing_from_above": {"height_A": 2.37, "nearest_neighbours_A": {"S": [2.42, 2.42], "Zr": [3.19, 3.2, 3.5]}, "guest_hirshfeld_moment_muB": 0.4, "guest_bader_charge_e": 1.21, "largest_move_of_a_sheet_atom_A": 0.36, "cell_moment_muB": {"r²SCAN+rVV10": 1.0, "HSE06+rVV10": 1.0, "rev-vdW-DF2": 1.0, "RPBE": 1.0}, "highest_filled_and_lowest_empty_level_from_the_upper_vacuum_eV": {"r²SCAN+rVV10": [-4.65, -4.52], "HSE06+rVV10": [-4.7, -4.37]}}, "landing_from_below": {"height_A": -2.47, "nearest_neighbours_A": {"S": [2.38, 2.38, 2.38], "Zr": [3.38, 3.38, 3.38]}, "guest_hirshfeld_moment_muB": 0.03, "guest_bader_charge_e": 1.61, "largest_move_of_a_sheet_atom_A": 0.09, "cell_moment_muB": {"r²SCAN+rVV10": 1.0, "HSE06+rVV10": 1.0, "rev-vdW-DF2": 1.0, "RPBE": 1.0}, "about_the_moments": "On the finer k-mesh r²SCAN+rVV10 gives the cell 0.56 μB, so these moments, and the splitting of any levels, come partly from the coarser one.", "highest_filled_and_lowest_empty_level_from_the_upper_vacuum_eV": {"r²SCAN+rVV10": [-5.44, -5.3], "HSE06+rVV10": [-5.48, -5.15]}}, "deepest_minimum": {"height_A": 2.58, "nearest_neighbours_A": {"S": [2.39, 2.41, 2.41], "Zr": [3.15, 3.32, 3.35]}, "guest_hirshfeld_moment_muB": 0.13, "guest_bader_charge_e": 1.57, "sheet_bonds_opened": ["S–Zr from 2.61 to 4.70 Å"], "sheet_bonds_made": ["S–Zr from 4.64 to 2.65 Å"], "largest_move_of_a_sheet_atom_A": 3.5, "cell_moment_muB": {"r²SCAN+rVV10": 1.0, "HSE06+rVV10": 1.0, "rev-vdW-DF2": 1.0, "RPBE": 1.0}, "highest_filled_and_lowest_empty_level_from_the_upper_vacuum_eV": {"r²SCAN+rVV10": [-4.62, -4.45], "HSE06+rVV10": [-4.67, -4.27]}}, "top_of_the_path": {"height_A": 0.71, "nearest_neighbours_A": {"S": [2.43, 2.45, 2.55, 2.62], "Zr": [2.92, 3.17, 3.18]}, "guest_hirshfeld_moment_muB": 0.0, "guest_bader_charge_e": 1.65, "sheet_bonds_opened": ["S–Zr from 2.54 to 4.80 Å"], "sheet_bonds_made": ["S–Zr from 4.32 to 2.68 Å"], "largest_move_of_a_sheet_atom_A": 2.1, "cell_moment_muB": {"r²SCAN+rVV10": 1.0, "HSE06+rVV10": 1.0, "rev-vdW-DF2": 1.0, "RPBE": 1.0}, "highest_filled_and_lowest_empty_level_from_the_upper_vacuum_eV": {"r²SCAN+rVV10": [-5.04, -4.89], "HSE06+rVV10": [-5.11, -4.75]}, "energy_of_bending_the_sheet_alone_eV": 3.92}, "path": {"about": "From above to below, in r²SCAN+rVV10, without the finer mesh. Energies count from the landing from above, and the images' include the smearing's entropy.", "steps": [{"minimum_eV": 0.0, "height_A": 2.37, "nearest_neighbours_A": {"S": [2.42, 2.42], "Zr": [3.19, 3.2, 3.5]}}, {"hop": "climbed", "top_eV": 1.24, "images_height_A": [2.37, 1.56, 1.74, 2.55, 1.75, 1.31, 0.71, -0.48, -0.98], "images_eV": [0.0, 0.45, 0.91, -0.68, 0.43, 1.12, 1.24, 0.68, 0.57], "images_cell_moment_muB": [1.0, 1.0, 1.0, 1.0, 1.0, 1.0, 1.0, 1.0, 1.0], "its_dips_relaxed": [{"minimum_eV": -0.77, "height_A": 2.58, "nearest_neighbours_A": {"S": [2.39, 2.41, 2.41], "Zr": [3.15, 3.32, 3.35]}}]}, {"minimum_eV": 0.57, "height_A": -0.98, "nearest_neighbours_A": {"S": [2.44, 2.47, 2.52, 2.64, 2.72], "Zr": [3.17, 3.42, 3.5]}}, {"hop": "climbed", "top_eV": 0.71, "images_height_A": [-0.98, -1.27, -1.66, -1.64, -1.69], "images_eV": [0.57, 0.71, 0.49, 0.25, 0.13], "images_cell_moment_muB": [1.0, 1.0, 1.0, 1.0, 1.0]}, {"minimum_eV": 0.13, "height_A": -1.69, "nearest_neighbours_A": {"S": [2.37, 2.55, 2.63, 2.79], "Zr": [3.2, 3.28, 3.33]}}, {"hop": "climbed", "top_eV": 0.85, "images_height_A": [-1.69, -1.75, -1.94, -2.66, -2.45, -2.46, -2.39], "images_eV": [0.13, 0.27, 0.3, 0.85, 0.15, -0.34, -0.38], "images_cell_moment_muB": [1.0, 1.0, 1.0, 1.0, 1.0, 1.0, 1.0]}, {"minimum_eV": -0.38, "height_A": -2.39, "nearest_neighbours_A": {"S": [2.39, 2.39, 2.39], "Zr": [3.24, 3.28, 3.28]}}, {"hop": "climbed", "top_eV": -0.34, "images_height_A": [-2.39, -2.38, -2.4, -2.45, -2.47], "images_eV": [-0.38, -0.35, -0.34, -0.39, -0.41], "images_cell_moment_muB": [1.0, 1.0, 1.0, 1.0, 1.0]}, {"minimum_eV": -0.41, "height_A": -2.47, "nearest_neighbours_A": {"S": [2.38, 2.38, 2.38], "Zr": [3.38, 3.38, 3.38]}}], "crosses_this_far_from_the_axis_A": 1.8}, "structures": {"about": "Cartesian positions in Å, from r²SCAN+rVV10, of the guest and of 24 of the sheet's atoms about its way.", "cell": [[14.714, 0.0, 0.0], [-7.357, 12.742, 0.0], [0.0, 0.0, 17.0]], "empty": ["Zr -2.12 1.22 -0.30", "S -1.79 -1.03 -1.42", "S -1.84 3.08 1.37", "S -3.85 2.22 -1.59", "Zr 1.88 -5.37 0.07", "Zr 0.00 -2.44 -0.30", "S 1.75 -3.13 1.37", "S 0.00 -4.44 -1.59", "Zr 2.12 1.22 -0.30", "S 3.59 0.05 1.37", "S 1.79 -1.03 -1.42", "Zr 0.00 4.25 0.01", "S 1.84 3.08 1.37", "S 0.00 2.06 -1.42", "Zr 3.68 -2.12 0.01", "S 3.85 2.22 -1.59", "S -5.50 -3.17 1.46", "Zr -5.59 1.06 0.07", "S -3.59 0.05 1.37", "S -5.53 -1.05 -1.41", "Zr -1.88 -5.37 0.07", "Zr -3.68 -2.12 0.01", "S -1.75 -3.13 1.37", "S -3.68 -4.26 -1.41"], "landing_from_above": ["Sc -1.37 -0.79 2.12", "Zr -1.89 1.08 -0.42", "S -1.93 -1.11 -1.74", "S -1.77 2.97 1.35", "S -3.84 2.18 -1.50", "Zr 1.82 -5.32 0.10", "Zr -0.01 -2.18 -0.42", "S 1.69 -3.02 1.35", "S -0.03 -4.41 -1.50", "Zr 2.03 1.17 -0.24", "S 3.55 0.02 1.42", "S 1.87 -1.01 -1.55", "Zr 0.00 4.27 0.00", "S 1.80 3.06 1.41", "S 0.06 2.12 -1.55", "Zr 3.70 -2.14 0.00", "S 3.82 2.20 -1.45", "S -5.45 -3.15 1.44", "Zr -5.51 1.05 0.06", "S -3.55 0.00 1.41", "S -5.60 -1.03 -1.46", "Zr -1.84 -5.30 0.06", "Zr -3.69 -2.13 -0.15", "S -1.77 -3.08 1.41", "S -3.69 -4.33 -1.46"], "landing_from_below": ["Sc 0.00 0.00 -2.58", "Zr -2.13 1.23 -0.25", "S -1.83 -1.06 -1.48", "S -1.85 3.09 1.41", "S -3.83 2.21 -1.58", "Zr 1.90 -5.36 0.07", "Zr 0.00 -2.46 -0.25", "S 1.75 -3.15 1.41", "S 0.00 -4.42 -1.57", "Zr 2.13 1.23 -0.25", "S 3.60 0.06 1.41", "S 1.83 -1.06 -1.48", "Zr 0.00 4.28 0.03", "S 1.85 3.09 1.41", "S 0.00 2.12 -1.49", "Zr 3.70 -2.14 0.03", "S 3.83 2.21 -1.58", "S -5.51 -3.18 1.47", "Zr -5.59 1.03 0.07", "S -3.60 0.06 1.41", "S -5.53 -1.05 -1.43", "Zr -1.90 -5.36 0.07", "Zr -3.70 -2.14 0.03", "S -1.75 -3.15 1.41", "S -3.67 -4.26 -1.43"], "deepest_minimum": ["Sc -1.83 -1.10 2.48", "Zr -1.80 0.97 -0.13", "S -1.74 -1.11 -1.62", "S -1.80 3.13 1.35", "S -3.63 2.12 -1.53", "Zr 1.85 -5.33 -0.08", "Zr -0.26 -2.29 0.03", "S 1.83 -3.10 1.28", "S 0.03 -4.26 -1.52", "Zr 1.87 1.32 0.18", "S 3.65 -0.06 1.37", "S 0.07 -0.03 1.46", "Zr 0.00 4.25 -0.11", "S 1.85 3.30 1.50", "S 0.13 2.05 -1.48", "Zr 4.00 -2.29 0.22", "S 3.64 2.07 -1.42", "S -5.46 -3.22 1.34", "Zr -5.47 1.05 -0.09", "S -3.70 0.00 1.46", "S -5.49 -1.05 -1.59", "Zr -1.81 -5.31 -0.08", "Zr -3.64 -2.13 -0.15", "S -1.95 -3.32 1.56", "S -3.63 -4.27 -1.58"], "top_of_the_path": ["Sc -1.09 -0.86 0.20", "Zr -2.32 1.38 -1.20", "S -2.04 -0.99 -2.06", "S -1.97 2.93 0.84", "S -4.21 2.49 -2.13", "Zr 2.13 -5.42 0.10", "Zr 0.31 -3.48 1.31", "S 2.54 -3.88 2.29", "S 0.20 -4.04 -1.10", "Zr 2.14 1.23 0.38", "S 3.92 0.13 1.87", "S 1.28 -1.22 0.61", "Zr -0.02 4.23 -0.11", "S 1.80 3.30 1.58", "S 0.20 1.62 -1.17", "Zr 3.78 -2.23 0.80", "S 3.69 2.08 -1.25", "S -5.48 -3.14 1.12", "Zr -5.63 1.20 -0.29", "S -3.45 0.14 0.70", "S -5.78 -0.97 -1.76", "Zr -1.92 -5.19 -0.21", "Zr -3.90 -2.13 -0.59", "S -2.16 -2.94 1.21", "S -3.71 -4.33 -1.81"]}, "notes_on_the_results": {"doubts": ["The finer k-mesh moved r²SCAN+rVV10's barrier from 1.24 to 1.51 eV, so it probably depends on the cell's size too. On that mesh the guest leaves a band partly filled, which at this coverage costs an energy that a lone atom wouldn't pay."]}, "run_times": ["relaxation with r²SCAN+rVV10 in our DFT code (3 atoms): 7 s on 8 vCPUs (AMD EPYC).", "starting structures, relaxed by the learned potential PET-MAD-S 1.6 (47 atoms): 32 s on 4 vCPUs (AMD EPYC).", "r²SCAN+rVV10 relaxations in our DFT code, with searches for lower electronic states, 26 runs (47 to 48 atoms): 45 to 442 s each on 16 vCPUs (AMD EPYC, AMD EPYC 9755, Intel Xeon).", "a search for resting places and paths, by the learned potential PET-MAD-S 1.6 (48 atoms): 718 s on 8 vCPUs (AMD EPYC).", "r²SCAN+rVV10 climbing elastic band in our DFT code, with a search for lower electronic states at its top, 7 runs (48 atoms): 265 to 1,803 s each on 16 vCPUs (AMD EPYC, Intel Xeon).", "single points in our DFT code, with searches for lower electronic states, by r²SCAN+rVV10, rev-vdW-DF2, RPBE, 6 runs (1 to 48 atoms): 48 to 608 s each on 16 vCPUs (AMD EPYC, Intel Xeon).", "HSE06+rVV10 single point in our DFT code, started from r²SCAN+rVV10's, with searches for lower electronic states, 4 runs (48 atoms): 27 to 40 s each on one H100.", "single points in our DFT code, with searches for lower electronic states, by r²SCAN+rVV10 (47 atoms): 196 s on 16 vCPUs (Intel Xeon).", "HSE06+rVV10 single point in our DFT code, started from r²SCAN+rVV10's, with searches for lower electronic states, 2 runs (1 to 47 atoms): 12 to 36 s each on one H200.", "r²SCAN+rVV10 relaxation of the solid metal in our DFT code (2 atoms): 35 s on 8 vCPUs (AMD EPYC)."]}